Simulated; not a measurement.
{"formula": "NiPt2Zn4", "space_group": "R-3m", "property": "electric field gradients and quadrupole couplings", "method": {"name": "r²SCAN", "program": "dft", "known_error": "These runs use's own PAW data, which differ from the ground state's."}, "notes": ["The gradients are for atoms at rest. Vzz is the tensor's principal value of largest size. A coupling is the size of eQVzz/h, for the isotope's tabulated quadrupole moment Q (Stone, IAEA, INDC(NDS)-0833, 2021). A site's number counts its element's sites in the structure's order.", "Spin–orbit coupling is left out, which can move the gradients at and beside Pt. In our tests it moved some heavy elements' by next to nothing, and Bi's in Bi₂Se₃ by over half.", "We haven't compared a gradient at Pt with measurement, so the known error doesn't cover it."], "caution": "Some of these results are doubtful; see the notes after them.", "values": {"sites": {"Ni": {"Vzz_1e21_V_per_m2": null}, "Pt": {"Vzz_1e21_V_per_m2": 4.1, "asymmetry": 0.0, "Vzz_axis": "along c (towards a neighbouring Zn)"}, "Zn1": {"Vzz_1e21_V_per_m2": -3.54, "asymmetry": 0.0, "isotope": "67Zn", "quadrupole_coupling_size_MHz": 10.4, "highest_NQR_line_MHz": 3.13}, "Zn2": {"Vzz_1e21_V_per_m2": 4.35, "asymmetry": 0.0, "isotope": "67Zn", "quadrupole_coupling_size_MHz": 12.8, "highest_NQR_line_MHz": 3.85}}}, "structure": {"cell": {"a": 4.224, "c": 19.918}, "sites": [["Ni", "3a", 0, 0, 0], ["Pt", "6c", 0, 0, 0.2555], ["Zn", "6c", 0, 0, 0.128], ["Zn", "6c", 0, 0, 0.3843]], "relaxed_in": "r²SCAN", "starting_structure": "a calculated one from the Alexandria database"}, "ground_state": {"method": "r²SCAN", "program": "dft", "energy_above_hull_meV_per_atom": 55, "magnetic_order": "none"}, "notes_on_the_results": {"notes": ["In 10²¹ V/m², Vzz comes out as −0.35 (asymmetry 0.00) at Ni. That isn't given as a value, since it changes much with the k-points.", "By Löwdin's projections in the DFT code, Pt's d orbitals hold 9.40 electrons, and dxy + dx²−y² − (dxz + dyz)/2 − dz² is −0.02, with z along the axis of Vzz. These counts move charge from anions to cations, so they compare only between sites with like neighbours, and to about 0.03 electron. A positive imbalance makes Vzz more positive, but uneven p orbitals, which aren't counted, often outweigh it.", "The gradient at Pt is what is left of large parts that cancel.", "At Zn1 and Zn2, a coarser mesh of k-points may change the gradient by up to a quarter, or by 0.04 × 10²¹ V/m² where it is small."]}, "run_times": {"this_property": ["r²SCAN single point with electric field gradients (7 atoms, 4,000 k-points): 60 s on 4 vCPUs (Intel Xeon).", "r²SCAN single point with electric field gradients on a coarser k-mesh as a check (7 atoms, 2,048 k-points): 27 s on 4 vCPUs (Intel Xeon).", "r²SCAN single point (7 atoms, 864 k-points): 17 s on 4 vCPUs (AMD EPYC).", "Together these used 6.9 vCPU-minutes."]}}